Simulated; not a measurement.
{"formula": "CeIrIn5", "space_group": "P4/mmm", "property": "magnetic moments under pressure", "method": {"name": "r²SCAN, from cells of slightly less and more volume with the shape and atoms relaxed, at 0 K", "program": "dft", "known_error": "In our tests of r²SCAN on three strongly magnetic metals, the net moment's fall with pressure was within 12% of the measured one in two of them, but three times too small in YFe₂, and in 29 crystals whose d ln m/d ln V was 1 or more, another meta-GGA found no magnetic order in half, and typically differed by a factor of two in the rest."}, "notes": ["The values leave out spin–orbit coupling.", "The remaining notes are on the crystal's structure and ground state.", "r²SCAN leaves the 4f electron of trivalent Ce at the Fermi level, which can make an insulator a metal. A partly filled 4f shell has several states in r²SCAN, and a calculation can end in one that is up to 0.1 eV per atom above the lowest.", "r²SCAN can give a metal moments that are too large, or that the real one lacks, and can choose the wrong order."], "structure": {"cell": {"a": 4.698, "c": 7.506}, "sites": [["Ce", "1a", 0, 0, 0], ["Ir", "1b", 0, 0, 0.5], ["In", "1c", 0.5, 0.5, 0], ["In", "4i", 0, 0.5, 0.3042]], "relaxed_in": "r²SCAN", "starting_structure": "a calculated one from the Materials Project"}, "values": {"log_moment_slope_with_log_volume": 0.7, "hydrostatic_bulk_modulus_GPa": 78.1}, "measured": ["The measured bulk modulus is 87.6 GPa, at 295 K, by high-pressure x-ray diffraction, on a powder (Kumar et al., arXiv:cond-mat/0405043, 2004).", "A bulk modulus that is fitted to volumes under pressure depends on how fast the fit lets it rise with pressure, and can be off by several per cent. At room temperature it also tends to lie below its value at 0 K.", "Measured: bulk modulus 87.6 GPa (tetragonal HoCoGa5 type, powder, 295 K, high-pressure x-ray diffraction)."], "ground_state": {"method": "r²SCAN", "program": "dft", "energy_above_hull_meV_per_atom": 0, "magnetic_order": "antiferromagnetic"}, "notes_on_the_results": {"notes": ["With 2% less and more volume (steps of 0.02 in ln V), and the shape and atoms relaxed, in the same magnetic order, the pressure changes by +1.64 and −1.48 GPa, which is a bulk modulus of 78.1 GPa. Each 1% of volume changes a by 0.33% and c by 0.34%.", "The integral of the spin density's size, which is 0.17 μB per atom, changes by −1.45% when squeezed and by +1.37% when stretched, so d ln m/d ln V is 0.70."]}, "run_times": {"this_property": ["r²SCAN relaxation in a fixed cell, 5 runs (14 atoms, 256 k-points, spin-polarised): from 59 s (1 step) to 86 s (3 steps) on 16 vCPUs (AMD EPYC), summing to 6.2 min."]}}